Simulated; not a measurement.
{"formula": "Ti2FeB2", "space_group": "Cmmm", "property": "magnetic moments under pressure", "method": {"name": "r²SCAN, from cells of slightly less and more volume with the shape and atoms relaxed, at 0 K", "program": "dft", "known_error": "In our tests of r²SCAN on three strongly magnetic metals, the net moment's fall with pressure was within 12% of the measured one in two of them, but three times too small in YFe₂, and in 29 crystals whose d ln m/d ln V was 1 or more, another meta-GGA found no magnetic order in half, and typically differed by a factor of two in the rest."}, "notes": ["The remaining notes are on the crystal's structure and ground state.", "r²SCAN puts the magnetic metals Cr, Fe and Co too low in energy beside many of their compounds, so one that has been made can seem unstable, most of all where that element is among its competing phases.", "r²SCAN can give a metal moments that are too large, or that the real one lacks, and can choose the wrong order."], "values": {"log_moment_slope_with_log_volume": 5.68, "hydrostatic_bulk_modulus_GPa": 184}, "structure": {"cell": {"a": 3.021, "b": 10.93, "c": 3.161}, "sites": [["Ti", "4i", 0, 0.1332, 0], ["Fe", "2c", 0.5, 0, 0.5], ["B", "4j", 0, 0.2929, 0.5]], "relaxed_in": "r²SCAN", "starting_structure": "a calculated one from the Open Quantum Materials Database"}, "ground_state": {"method": "r²SCAN", "program": "dft", "energy_above_hull_meV_per_atom": 34, "magnetic_order": "antiferromagnetic"}, "notes_on_the_results": {"notes": ["With 2% less and more volume (steps of 0.02 in ln V), and the shape and atoms relaxed, in the same magnetic order, the pressure changes by +3.89 and −3.48 GPa, which is a bulk modulus of 184 GPa. Each 1% of volume changes a by 0.30%, b by 0.32% and c by 0.38%.", "The integral of the spin density's size, which is 0.49 μB per atom, changes by −11.35% when squeezed and by +11.37% when stretched, so d ln m/d ln V is 5.68.", "The remaining notes are on the crystal's structure and ground state.", "Another structure of this formula, one from Alexandria in space group P4/mbm, lies 18 meV per atom below the crystal."]}, "run_times": {"this_property": ["r²SCAN relaxation in a fixed cell, 6 runs (10 atoms, 864 k-points, spin-polarised): from 14 s (4 steps) to 46 s (3 steps) on 16 vCPUs, summing to 3.0 min."]}}